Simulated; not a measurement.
{"formula": "Y2Co2Sn", "space_group": "C2/c", "property": "magnetic ground state among collinear orders", "method": {"name": "r²SCAN", "program": "dft", "known_error": "On metals of V to Ni other than oxides and halides in our tests, it told rightly whether a magnet has a net moment or is an antiferromagnet in 82 of 96, made strong magnets' net moments 14% too large on average, and gave moments to 13 of 22 that have no magnetic order. Its competing phases and elements may have used any of our builds. Put on one zero, their energies agreed within 0.13 meV per atom in nine of ten, but about one magnetic run in fifty ended in another state."}, "notes": ["The moments are spins alone, and a site's is that within a sphere whose radius is about 0.4 of its atom's shortest bond.", "The values with spin–orbit coupling rest on a further run, with no atom moved and the spins started along c. All the others leave it out.", "r²SCAN puts the magnetic metals Cr, Fe and Co too low in energy beside many of their compounds, so one that has been made can seem unstable, most of all where that element is among its competing phases.", "Plain r²SCAN's moments in the antiferromagnetic metals that we tested were about right where the measured ones are large, but 1 to 2 μB too high where those are about 2 μB or less. Plain r²SCAN also gives moments, small or large, to many metals that have no magnetic order."], "caution": "Some of these results are doubtful; see the notes after them.", "structure": {"cell": {"a": 9.717, "b": 5.559, "c": 7.734, "beta": 103.95}, "sites": [["Y", "8f", 0.1493, 0.1422, 0.1488], ["Co", "8f", 0.1517, 0.3489, 0.4996], ["Sn", "4e", 0, 0.6429, 0.25]], "relaxed_in": "r²SCAN", "starting_structure": "a calculated one from the Alexandria database"}, "values": {"magnetic_order": "antiferromagnetic", "kind_of_order_is_decided_in_this_method": true, "net_moment_μB_per_formula_unit": 0.0, "site_moments_μB": {"Y": [0.1, -0.1], "Co": [1.47, -1.47]}, "with_spin_orbit": {"sizes_of_spin_moments_μB": {"Co": 1.48}}, "without_it_on_the_same_k_points": {"sizes_of_spin_moments_μB": {"Co": 1.48}}, "list_of_orders": [{"order": "the ground state's order (spins opposed in none of the Co–Co pairs at 2.20 Å, none at 3.41 Å and all at 4.25 Å)", "energy_meV_per_magnetic_atom": -35}, {"order": "parallel spins", "energy_meV_per_magnetic_atom": 0}, {"order": "spins opposed in none of the Co–Co pairs at 2.20 Å, all at 3.41 Å and 1/3 at 4.25 Å", "energy_meV_per_magnetic_atom": 21}, {"order": "spins opposed in none of the Co–Co pairs at 2.20 Å, all at 3.41 Å and 2/3 at 4.25 Å", "energy_meV_per_magnetic_atom": 23}, {"order": "spins opposed in all of the Co–Co pairs at 2.20 Å, none at 3.41 Å and none at 4.25 Å (0.8 μB on Co)", "energy_meV_per_magnetic_atom": 169}]}, "ground_state": {"method": "r²SCAN", "program": "dft", "energy_above_hull_meV_per_atom": 136}, "notes_on_the_results": {"notes": ["By their coarse meshes of k-points, the list's energies can be several meV off.", "Spins are parallel out to 3.39 Å, and opposed in all of the Co–Co pairs at 4.22 Å and in all at 4.26 Å. The spins form alternating (001) layers, 3.8 Å apart.", "This is the lowest state found from 11 collinear starts. The list's distances and energies, per Co, are from rougher runs with fewer k-points, on the structure relaxed from parallel spins. With the two compared states relaxed and with the full k-points, this state lies 38 meV per Co below parallel spins. The list leaves out further states, from +98 up."]}}